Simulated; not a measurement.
{"formula": "CaRuO4", "space_group": "I4_1/amd", "property": "Mössbauer parameters", "of": {"nucleus": "99Ru"}, "method": {"name": "r²SCAN", "program": "dft", "known_error": "In our tests its isomer shifts missed 11 measured ones by 0.06 mm/s on average, of a range of 1.9."}, "notes": ["The parameters are for atoms at rest. Velocities are for the γ ray of 89.4 keV. The coupling is eQVzz, for the excited level's tabulated quadrupole moment Q of +231 mb (Stone, IAEA, INDC(NDS)-0833, 2021).", "The hyperfine field rests on the calculated magnetic order, leaves out its orbital and dipolar parts, which can be as large, and isn't given as a value. In our tests on two oxides, with parallel spins, it was 0.9 and 2.9 times the measured one.", "The isomer shift is against Ru metal, from the density at the nucleus by a straight line that is fitted to the measured shifts of 11 sites. Four of those are complex ions, which we calculated in salts of our own choice. We haven't compared this nucleus's calculated couplings with measured ones.", "The gradients are those of the magnetic state, whose order, uneven filling of the orbitals or slight distortion can give a site a gradient or an asymmetry that the structure's symmetry forbids.", "The gradient at Ru depends on how its open d shell is filled, which spin–orbit coupling, left out here, can change. In our tests on four salts of Fe with nearly degenerate d orbitals, the splittings were mostly 1.6 to 3 times too large.", "The remaining notes are on the crystal's structure and ground state.", "r²SCAN can choose the wrong magnetic order, or give one to a crystal that really has none."], "caution": "The crystal's structure or ground state is in some doubt; see the notes after the results.", "structure": {"origin_choice": 2, "cell": {"a": 7.367, "c": 6.514}, "sites": [["Ca", "4a", 0, 0.75, 0.125], ["Ru", "4b", 0, 0.25, 0.375], ["O", "16h", 0, 0.0651, 0.2021]], "relaxed_in": "r²SCAN", "starting_structure": "a calculated one from the Alexandria database"}, "values": {"sites": {"Ru": {"isomer_shift_mm_per_s": 0.47, "quadrupole_coupling_mm_per_s": -0.45, "Vzz_1e21_V_per_m2": -5.77, "asymmetry": 0, "Vzz_axis": "along c", "contact_hyperfine_field_T": null}}}, "ground_state": {"method": "r²SCAN", "program": "dft", "energy_above_hull_meV_per_atom": 57, "magnetic_order": "antiferromagnetic"}, "notes_on_the_results": {"notes": ["At Ru the calculation gives a contact hyperfine field of size 23.5 T.", "By Löwdin's projections, Ru's d orbitals hold 5.95 electrons, and dxy + dx²−y² − (dxz + dyz)/2 − dz² is +0.03, with z along the axis of Vzz. These counts move charge from anions to cations, so they compare only between sites with like neighbours, and to about 0.03 electron. A positive imbalance makes Vzz more positive, but uneven p orbitals, which aren't counted, often outweigh it.", "The remaining notes are on the crystal's structure and ground state.", "Another structure of this formula, one from OQMD in space group Pbcn, lies 53 meV per atom below the crystal.", "Without a U, the gap in r²SCAN of a compound with moments on an open d shell can be several times too narrow.", "The ground state leaves out spin–orbit coupling, which is strong on Ru, and can change or remove the moments, and with them the order and any gap."]}, "run_times": {"this_property": ["r²SCAN single point with electric field gradients (12 atoms, 6×6×6 k-mesh, spin-polarised): 36 s on 4 vCPUs (AMD EPYC).", "r²SCAN single point (12 atoms, 6×6×6 k-mesh, spin-polarised): 52 s on 4 vCPUs (AMD EPYC).", "Together these used 5.9 vCPU-minutes."]}}